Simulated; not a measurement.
{"film": "amorphous In–Ga–Zn oxide (In:Ga:Zn = 1:3:6)", "defect": "none", "method": "Plane-wave PAW DFT in VASP 6.6.1, with the potentials In_d, Ga_d_GW, Zn, O and H, at 450 eV, in a periodic amorphous cell of about 72 metal atoms, made self-consistent at the one k-point (¼, ¼, ¼). Each run begins with a rough one in PBEsol, which in a charged cell gives a BRMIX warning, as it starts from neutral atoms. Every run is a single point at a structure that r²SCAN relaxed in our DFT code, in a cell that a learned potential had quenched. r²SCAN and LAK are meta-GGAs, and HSE06 is a screened hybrid. A quadrupole coupling, as NMR sees it, is C_Q = eQV_zz/h, where V_zz is the largest principal value in size of the electric field gradient at the nucleus, with the atoms at rest and no spin. η is that tensor's asymmetry, from 0 to 1, and near 1 the sign of C_Q means little. Q is 2.85783 for ²H, −25.58 for ¹⁷O, 772 for ¹¹⁵In, 107 for ⁷¹Ga and 122 for ⁶⁷Zn, in mb (Pyykkö, Mol. Phys. 116, 1328, 2018), the last good to 8%. The cores are frozen, so their polarisation is left out. Semicore r²SCAN frees the s and p shells under the metals' d shells, with their _sv_GW potentials at 520 eV. In, Ga and Zn count as bonded to O within 2.65, 2.35 and 2.5 Å, and to H within 2.45, 2.2 and 2.25, and H to O within 1.3.", "film's_making": "The film is modelled by 8 cubic, periodic and stoichiometric cells of 154 atoms, with no surface and no hydrogen of their own. A learned potential cooled each from a melt, at 10 K/ps from 1,900 to 700 K, at no pressure. r²SCAN relaxed the cells to zero pressure, though a cube keeps a shear stress of about 1 GPa, and aged them: it put a vacancy (neutral, and +2) or a proton at each O, or a hydride beside each metal atom, relaxed, undid that and relaxed again, and kept any form that was over 0.04 eV lower with no O–O or metal–metal bond. A wider search can still find lower ones. A sputtered or ALD film isn't made so, and its structure may differ.", "known_errors": "Against PySCF's r²SCAN with all electrons in 11 small molecules, the gradients at In, Ga and Zn were on average 10 to 12% too small with the usual potentials, and 2 to 4% with semicore ones, which free the next s and p shells. With either they were about 4% too small at O, and 3% too large at H. In four cells of amorphous InGaZnO₄, semicore potentials raised In's by 10%, Ga's by 9% and Zn's by 4%. No value here is corrected for that. In five defects' cells with the usual potentials, a cutoff of 600 eV or four k-points moved an element's in r²SCAN by under 1% on average. No larger cell was tried, and no second code has repeated a film.", "lab_check": "Against seven measured couplings of Zn, Ga and O in crystalline oxides and hydroxides, r²SCAN's median miss was 20%, which misses our bar of 15%, LAK's 20% and HSE06's 18%. r²SCAN's were 20 to 26% too small at three Ga, 43% at the one Zn, and up to 17% too large at three O. With semicore potentials, which we tried afterwards, its median miss was 18%. We found none at In or H, or in a film.", "series": "Quadrupole couplings: perfect cells of amorphous In–Ga–Zn oxide (In:Ga:Zn = 1:3:6)", "cell": {"name": "cell 1", "atoms": "In7 Ga21 Zn42 O84", "side_Å": 12.53, "film's_density_g/cm³": 5.44}, "¹¹⁵In": {"columns": "the atom (and its neighbours), its shortest and longest bonds in Å, C_Q in MHz in r²SCAN, LAK, HSE06 and semicore r²SCAN, and η in r²SCAN", "rows": ["0 (6 O) 2.08 2.35 -101 -101 -107 -129 0.41", "1 (5 O) 2.03 2.47 266 263 282 294 0.84", "2 (5 O) 2.05 2.19 -197 -194 -208 -214 0.80", "3 (4 O) 2.02 2.13 -227 -224 -243 -255 0.73", "4 (6 O) 2.10 2.34 -163 -162 -172 -189 0.72", "5 (6 O) 2.17 2.24 79 78 86 89 0.32", "6 (5 O) 2.05 2.35 240 236 254 259 0.42"], "mean_size_of_C_Q_MHz": {"all": {"r²SCAN": 182, "LAK": 180, "HSE06": 193, "semicore r²SCAN": 204}, "the 3 with 5 O": {"r²SCAN": 234, "LAK": 231, "HSE06": 248, "semicore r²SCAN": 255}, "the 3 with 6 O": {"r²SCAN": 115, "LAK": 114, "HSE06": 122, "semicore r²SCAN": 136}}}, "⁷¹Ga": {"columns": "the atom (and its neighbours), its shortest and longest bonds in Å, C_Q in MHz in r²SCAN, LAK, HSE06 and semicore r²SCAN, and η in r²SCAN", "rows": ["7 (4 O) 1.81 1.86 14.9 14.8 15.4 16.4 0.50", "8 (5 O) 1.84 2.34 20.7 20.8 -21.5 -22.4 1.00", "9 (4 O) 1.83 1.92 20.9 20.9 21.7 23.0 0.89", "10 (5 O) 1.80 2.34 23.4 23.8 24.3 25.1 0.17", "11 (4 O) 1.80 1.94 26.6 26.7 27.7 28.9 0.70", "12 (4 O) 1.81 1.91 -15.9 -16.0 -16.7 -17.0 0.68", "13 (5 O) 1.89 2.05 8.8 8.7 9.0 9.5 0.44", "14 (4 O) 1.82 1.92 26.6 26.6 27.7 29.2 0.62", "15 (4 O) 1.79 1.89 16.2 16.1 16.9 17.3 0.79", "16 (4 O) 1.84 1.87 12.4 12.5 12.6 13.1 0.47", "17 (4 O) 1.82 1.91 11.8 11.8 12.4 12.6 0.67", "18 (4 O) 1.82 1.87 24.0 23.8 24.8 26.3 0.38", "19 (4 O) 1.82 1.88 -11.1 -11.0 -11.5 -12.4 0.12", "20 (4 O) 1.76 1.96 -33.2 -33.2 -34.9 -36.5 0.56", "21 (4 O) 1.83 1.88 18.7 18.6 19.2 20.7 0.35", "22 (4 O) 1.83 1.91 21.2 21.3 22.1 23.3 0.57", "23 (4 O) 1.83 1.92 12.9 13.0 13.5 14.0 0.54", "24 (4 O) 1.79 1.93 21.5 21.5 22.4 23.5 0.61", "25 (4 O) 1.80 1.91 16.3 16.3 17.2 17.6 0.72", "26 (4 O) 1.82 1.89 22.4 22.3 23.3 24.6 0.92", "27 (4 O) 1.81 1.90 -19.0 -19.0 -19.9 -20.7 0.67"], "mean_size_of_C_Q_MHz": {"all": {"r²SCAN": 19.0, "LAK": 19.0, "HSE06": 19.8, "semicore r²SCAN": 20.7}, "the 18 with 4 O": {"r²SCAN": 19.2, "LAK": 19.2, "HSE06": 20.0, "semicore r²SCAN": 20.9}, "the 3 with 5 O": {"r²SCAN": 17.6, "LAK": 17.8, "HSE06": 18.3, "semicore r²SCAN": 19.0}}}, "⁶⁷Zn": {"columns": "the atom (and its neighbours), its shortest and longest bonds in Å, C_Q in MHz in r²SCAN, LAK, HSE06 and semicore r²SCAN, and η in r²SCAN", "rows": ["28 (4 O) 1.91 1.98 -14.7 -14.8 -15.5 -16.5 0.84", "29 (4 O) 1.86 2.28 44.3 45.0 44.9 44.8 0.41", "30 (4 O) 1.92 1.99 25.2 25.5 25.5 26.5 0.12", "31 (4 O) 1.91 2.04 19.3 19.5 19.5 20.5 0.88", "32 (4 O) 1.91 2.03 18.1 18.5 18.6 18.4 0.65", "33 (4 O) 1.93 2.04 -15.0 -15.2 -15.5 -16.9 0.60", "34 (4 O) 1.90 2.03 -12.5 -12.6 -13.0 -12.9 0.55", "35 (5 O) 1.97 2.47 -21.2 -21.5 -22.1 -22.3 0.30", "36 (5 O) 1.93 2.20 -12.1 -12.3 -12.4 -13.2 0.40", "37 (5 O) 1.91 2.27 22.8 23.3 23.2 22.7 0.85", "38 (4 O) 1.91 2.02 -19.9 -20.2 -21.0 -21.0 0.79", "39 (4 O) 1.92 2.04 21.8 22.1 22.4 23.0 0.76", "40 (4 O) 1.94 1.99 -14.4 -14.7 -15.2 -15.3 0.97", "41 (4 O) 1.97 2.06 22.4 22.9 22.7 23.9 0.19", "42 (4 O) 1.88 1.99 -17.0 -17.1 -17.8 -17.6 0.79", "43 (5 O) 1.93 2.39 22.3 23.0 23.1 22.1 0.59", "44 (3 O) 1.83 2.01 55.8 56.5 56.7 57.7 0.56", "45 (4 O) 1.93 2.07 -17.5 -17.8 -18.2 -18.6 0.47", "46 (4 O) 1.93 2.24 36.3 36.9 36.7 37.6 0.34", "47 (4 O) 1.91 2.12 21.8 22.3 22.4 22.9 0.73", "48 (5 O) 1.87 2.23 -22.5 -22.9 -23.7 -23.5 0.37", "49 (4 O) 1.91 2.13 29.6 30.3 30.1 30.7 0.20", "50 (5 O) 1.90 2.48 -14.0 14.1 -14.6 15.0 1.00", "51 (4 O) 1.92 2.11 22.3 22.6 23.0 23.5 0.81", "52 (4 O) 1.95 2.01 14.9 15.2 15.0 15.6 0.77", "53 (5 O) 2.00 2.21 -19.0 -19.4 -19.6 -19.1 0.94", "54 (4 O) 1.91 2.02 16.8 17.0 17.1 16.3 0.96", "55 (4 O) 1.90 2.04 24.6 25.0 25.0 25.7 0.58", "56 (4 O) 1.86 2.15 -27.6 -27.8 -29.0 -28.9 0.85", "57 (4 O) 1.92 2.00 -10.7 -10.9 -11.1 -11.2 0.93", "58 (5 O) 2.02 2.31 -16.7 -17.1 -17.2 -16.9 0.65", "59 (4 O) 1.96 2.05 -18.4 -18.7 -19.1 -19.8 0.38", "60 (5 O) 1.94 2.25 -20.5 -20.9 -21.2 -20.7 0.29", "61 (4 O) 1.94 2.06 -18.8 -19.0 -19.6 -20.0 0.32", "62 (4 O) 1.93 2.09 19.9 20.5 20.4 20.3 0.83", "63 (4 O) 1.87 2.08 24.7 25.2 25.2 25.6 0.94", "64 (5 O) 1.94 2.14 7.6 7.8 7.7 8.1 0.89", "65 (3 O) 1.86 2.01 45.1 46.0 45.8 47.2 0.59", "66 (4 O) 1.90 2.04 23.8 24.2 24.2 24.9 0.64", "67 (4 O) 1.90 2.17 27.6 28.0 28.1 28.7 0.58", "68 (4 O) 1.92 2.27 33.8 34.5 34.2 35.7 0.32", "69 (4 O) 1.86 2.11 27.2 27.5 27.9 27.8 0.86"], "mean_size_of_C_Q_MHz": {"all": {"r²SCAN": 22.4, "LAK": 22.8, "HSE06": 23.0, "semicore r²SCAN": 23.3}, "the 30 with 4 O": {"r²SCAN": 22.0, "LAK": 22.4, "HSE06": 22.6, "semicore r²SCAN": 23.0}, "the 10 with 5 O": {"r²SCAN": 17.9, "LAK": 18.2, "HSE06": 18.5, "semicore r²SCAN": 18.4}}}, "¹⁷O": {"columns": "the atom (and its neighbours), its shortest and longest bonds in Å, C_Q in MHz in r²SCAN, LAK, HSE06 and semicore r²SCAN, and η in r²SCAN", "rows": ["70 (InZn3) 1.95 2.07 -3.54 -3.31 -3.78 -3.54 0.27", "71 (GaZn3) 1.84 2.13 2.66 2.47 2.79 2.67 0.53", "72 (GaZn3) 1.84 2.26 4.01 3.87 4.04 3.99 0.90", "73 (Ga2Zn) 1.81 1.97 5.80 5.35 6.01 5.82 0.52", "74 (GaZn2) 1.80 1.96 4.50 4.12 4.69 4.49 0.56", "75 (InZn3) 1.91 2.22 -3.53 -3.38 -3.66 -3.51 0.71", "76 (InGaZn2) 1.85 2.35 -2.78 -2.73 -2.84 -2.78 0.88", "77 (InGaZn2) 1.83 2.47 2.92 2.68 3.11 2.92 0.59", "78 (GaZn2) 1.83 1.94 -4.53 -4.31 -4.68 -4.54 0.92", "79 (Zn4) 1.91 2.08 3.15 3.00 3.26 3.13 0.34", "80 (In2Zn2) 1.94 2.21 -1.51 -1.50 -1.51 -1.50 0.91", "81 (In2GaZn) 1.87 2.27 5.38 4.98 5.68 5.40 0.18", "82 (GaZn2) 1.83 1.92 4.42 4.09 4.60 4.42 0.32", "83 (GaZn3) 1.93 2.09 -1.27 -1.28 -1.24 -1.25 0.92", "84 (GaZn3) 1.84 2.08 -1.34 -1.32 -1.43 -1.36 0.39", "85 (Ga3Zn) 1.84 2.34 2.34 2.22 2.43 2.34 0.90", "86 (InGaZn) 1.82 2.16 4.23 4.00 4.40 4.22 0.82", "87 (InGaZn) 1.86 2.15 4.05 3.72 4.27 4.05 0.78", "88 (Ga2Zn) 1.82 2.02 4.89 4.57 5.06 4.90 0.67", "89 (InGaZn2) 1.84 2.34 -3.43 -3.32 -3.51 -3.42 0.27", "90 (Ga2Zn) 1.83 1.91 4.71 4.42 4.88 4.73 0.42", "91 (GaZn2) 1.83 1.97 5.13 4.75 5.32 5.14 0.53", "92 (Ga2Zn2) 1.89 2.24 -2.04 -1.85 -2.20 -2.06 0.56", "93 (GaZn3) 1.89 2.16 -2.06 -2.00 -2.08 -2.04 0.82", "94 (Ga2Zn2) 1.85 2.13 -3.62 -3.42 -3.79 -3.64 0.24", "95 (Ga2Zn) 1.84 2.01 5.14 4.88 5.26 5.15 0.64", "96 (GaZn3) 1.84 2.39 3.47 3.25 3.62 3.47 0.70", "97 (Ga2Zn2) 1.87 2.13 4.20 3.99 4.32 4.20 0.32", "98 (Ga2) 1.76 1.80 -5.08 -4.76 -5.30 -5.10 0.92", "99 (Zn4) 1.95 2.01 1.65 1.62 1.65 1.64 0.57", "100 (InGaZn) 1.80 2.11 5.73 5.31 5.95 5.73 0.34", "101 (GaZn3) 1.92 2.05 -1.69 1.73 -1.70 -1.68 0.99", "102 (GaZn3) 1.89 2.20 2.89 2.71 2.96 2.87 0.51", "103 (GaZn3) 1.90 2.27 2.37 2.27 2.46 2.37 0.65", "104 (InZn3) 1.94 2.13 -1.93 -1.77 -2.07 -1.92 0.56", "105 (Ga2Zn) 1.81 2.02 -4.09 -3.83 -4.27 -4.10 0.99", "106 (InGaZn) 1.86 2.12 5.11 4.74 5.33 5.11 0.42", "107 (In2GaZn) 1.85 2.32 2.24 2.10 2.38 2.26 0.89", "108 (GaZn2) 1.79 1.94 4.76 4.39 4.96 4.77 0.61", "109 (GaZn2) 1.81 1.93 5.11 4.73 5.29 5.11 0.42", "110 (GaZn3) 1.86 2.14 2.56 2.33 2.65 2.55 0.67", "111 (GaZn2) 1.82 1.92 5.78 5.39 5.99 5.79 0.40", "112 (Ga2Zn) 1.79 1.96 4.90 4.59 5.08 4.91 0.87", "113 (InGaZn) 1.85 2.09 4.17 3.95 4.31 4.18 0.71", "114 (In2Zn) 1.96 2.24 -4.50 -4.11 -4.84 -4.50 0.74", "115 (In2Zn) 1.90 2.08 4.59 4.19 4.86 4.58 0.90", "116 (InGaZn2) 1.87 2.47 2.99 2.92 2.99 2.99 0.94", "117 (Zn4) 1.91 1.99 2.76 2.72 2.78 2.74 0.58", "118 (InGaZn2) 1.86 2.35 -2.85 -2.76 -2.97 -2.88 0.72", "119 (GaZn3) 1.92 2.04 -2.56 -2.54 -2.58 -2.56 0.54", "120 (GaZn3) 1.83 2.25 2.65 2.43 2.80 2.65 0.70", "121 (InGaZn2) 1.84 2.19 -3.76 -3.64 -3.89 -3.77 0.98", "122 (GaZn2) 1.83 1.96 5.63 5.33 5.79 5.65 0.30", "123 (Zn3) 1.86 1.92 3.58 3.32 3.69 3.58 0.23", "124 (InGaZn2) 1.91 2.20 1.84 1.71 1.96 1.84 0.22", "125 (InGaZn) 1.87 2.12 4.53 4.29 4.72 4.53 0.78", "126 (GaZn3) 1.86 2.23 -3.15 -2.90 -3.33 -3.17 0.88", "127 (InZn3) 1.93 2.11 2.28 2.19 2.33 2.27 0.37", "128 (Ga2Zn) 1.82 2.04 5.52 5.15 5.71 5.53 0.33", "129 (Zn3) 1.83 1.96 4.37 4.12 4.56 4.36 0.77", "130 (InZn3) 1.97 2.10 -2.29 -2.09 -2.51 -2.30 0.94", "131 (GaZn3) 1.86 2.09 -2.27 -2.15 -2.39 -2.30 0.65", "132 (Ga2Zn) 1.82 2.04 4.99 4.61 5.21 5.00 0.50", "133 (InZn3) 1.98 2.09 1.87 1.80 -2.01 1.87 0.95", "134 (GaZn3) 1.83 2.48 3.76 3.49 3.92 3.76 0.61", "135 (Ga2Zn) 1.83 1.96 6.14 5.84 6.29 6.15 0.21", "136 (Ga3Zn) 1.91 2.34 -2.45 -2.37 -2.54 -2.46 0.53", "137 (InGa2) 1.88 2.13 5.37 4.96 5.62 5.37 0.23", "138 (Ga2Zn2) 1.89 2.11 -2.59 -2.42 -2.75 -2.61 0.34", "139 (InGaZn) 1.83 2.13 5.91 5.64 6.09 5.90 0.88", "140 (InGaZn) 1.82 2.17 4.86 4.46 5.10 4.87 0.25", "141 (In2GaZn) 1.91 2.28 -2.65 -2.55 -2.68 -2.65 0.94", "142 (GaZn3) 1.88 2.07 -3.25 -3.13 -3.36 -3.27 0.27", "143 (Ga2Zn2) 1.89 2.15 -2.02 -1.90 -2.18 -2.05 0.79", "144 (GaZn3) 1.84 2.04 -2.25 -2.09 -2.42 -2.27 0.06", "145 (Zn3) 1.87 1.92 2.75 -2.58 2.90 2.75 0.99", "146 (Zn3) 1.86 1.92 4.51 4.14 4.69 4.51 0.53", "147 (Ga2Zn2) 1.85 2.28 4.01 3.85 4.12 4.02 0.66", "148 (GaZn2) 1.79 1.95 5.36 5.00 5.53 5.35 0.40", "149 (InGaZn2) 1.90 2.19 1.59 1.58 1.55 1.58 0.83", "150 (In2Zn2) 2.01 2.23 3.23 2.95 3.44 3.21 0.23", "151 (Ga2Zn) 1.82 2.00 5.14 4.74 5.40 5.15 0.59", "152 (Zn4) 1.91 2.21 3.20 2.99 3.27 3.17 0.64", "153 (Zn4) 1.97 2.04 3.73 3.51 3.86 3.72 0.27"], "mean_size_of_C_Q_MHz": {"all": {"r²SCAN": 3.62, "LAK": 3.41, "HSE06": 3.77, "semicore r²SCAN": 3.63}, "the 34 with 3 metals": {"r²SCAN": 4.85, "LAK": 4.52, "HSE06": 5.04, "semicore r²SCAN": 4.85}, "the 49 with 4 metals": {"r²SCAN": 2.75, "LAK": 2.61, "HSE06": 2.85, "semicore r²SCAN": 2.75}}}, "run_times": ["r²SCAN ground state, with core levels and field gradients, in VASP (154 atoms): 414 s on 16 vCPUs (Intel Xeon).", "LAK ground state, with core levels and field gradients, in VASP (154 atoms): 978 s on 16 vCPUs (Intel Xeon).", "HSE06 ground state, with core levels and field gradients, in VASP (154 atoms): 3,145 s on 16 vCPUs (AMD EPYC).", "semicore r²SCAN ground state, with core levels and field gradients, in VASP (154 atoms): 2,047 s on 16 vCPUs (Intel Xeon)."]}